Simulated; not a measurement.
{"material": "perovskite BaTiO₃, as a (001) film clamped to the lattice of LaNiO₃", "wanted": "its permittivity, soft modes and gap, as a capacitor's dielectric", "series": ["perovskite ATiO₃, as a (001) film clamped to the lattice of LaNiO₃: A changes", "perovskite BaTiO₃, as a (001) film clamped to the lattice of an electrode: the electrode changes"], "method": "Plane-wave PAW DFT in VASP 6.6.1 (a patched build, r10), at 0 K and without spin, in a neutral periodic cell, Ba₄Ti₄O₁₂. It has a cutoff of 600 eV, mostly the GW potentials, a correction for Pulay stress, and 16 k-points, moved a quarter of a step off Γ. The learned potential PET-MAD searched for distortions from 34 shaken starts, in 2 orientations, and PBEsol relaxed its lowest minimum. Each functional relaxed the atoms and the lattice itself, and went on downhill wherever a vibration at Γ was unstable, alone or with a strain, whose stiffness was taken from the learned potential. So only distortions with this cell's period were tried. The film is a bulk cell with no surfaces, which can stretch and shear out of its plane. Its strain is counted from the stress-free cell's lattice in the same functional, made cubic at its own volume, and is positive in tension. The electrode gives only its lattice, which is relaxed in that functional without spin. The misfit is between the two crystals' lattices, each averaged to its ideal phase's symmetry. Force constants are by central differences: along all 57 directions in PBEsol, and along the soft and polar ones (12 in r²SCAN+rVV10 and 14 in the LDA) in the others, with PBEsol's between the rest. Optical permittivities and Born charges are by perturbation theory, which VASP doesn't have for meta-GGAs. So each permittivity that is labelled r²SCAN+rVV10 has that functional's structure and forces, but PBEsol's optical part and Born charges on that structure. For fields of 1 MV/cm, the atoms are relaxed at fixed strain under the field's forces on their zero-field Born charges, with the symmetry that the field leaves. Gaps are on a finer mesh through Γ. A hybrid's is for the r²SCAN+rVV10 structure, as PBEsol's gap there plus the hybrid's change from it on a coarse mesh. The dielectric-dependent hybrid is PBE0 with its share of exact exchange set to 1 over PBEsol's mean optical permittivity there. G₀W₀'s gap is likewise PBEsol's plus its change, from PBEsol's orbitals in the primitive cell, with full-frequency screening and the basis extrapolated from cutoffs of 250 and 400 eV.", "definitions": "Permittivities are relative and at fixed strain, for one domain with classical ions at 0 K, and have no part from moving walls, hopping defects or carriers. a, b and c are the conventional axes of the ideal perovskite structure, as this cell deforms them. Where it shears them, values along a, b and c are along the three perpendicular directions that lie nearest to them. A mean is a third of the trace. A numerical range is for every force constant being 0.1 eV/Å² stiffer or softer, and a permittivity is given as over a value where a direction that carries a dipole is too flat to resolve. The permittivity between two fields is the change in electric displacement over the change in field, each applied to the relaxed cell. An axis's soft mode is the lowest transverse vibration that gives at least a tenth of the ions' permittivity along it, or else the one that gives most. Where several give about a tenth, a slight change in the forces can change which that is. Even with no strain, a film's plane can split equal vibrations, and so their share. A negative frequency is an imaginary one. A polar distortion is one that allows a polarisation which the ions on their ideal sites wouldn't, and may be only a dopant's off-centring. Shifts are from the nearest ideal sites, less the anions' mean shift. Their polarisation has no part from the electrons, and includes that of the atoms that move around a dopant or vacancy, which isn't ferroelectricity. Space groups hold within 0.012 Å, and coordinations are Hoppe's effective ones. A cell's framework is the bonds of the cations on Ti's sites, up to 1.3 times each one's mean length. The cell counts as its phase while it keeps most of the ideal framework's bonds, gains few others, and keeps roughly its shape, so it may be tilted, distorted, or rebuilt around a dopant.", "known_errors": ["Against measurements, where the first method is judged by marks that were set beforehand. In these checks alone, a cell with any polar distortion counts as having a 1/ε of 0, since none of the measured crystals is ferroelectric.", "1/ε of titanates and KTaO₃ at room temperature, in r²SCAN+rVV10, PBEsol and the LDA: 5 values are off by a mean 46%, 61% and 32%, or with signs −43%, −61% and −12% (mark 20%). That misses. Scored again afterwards, with each polar cell's own permittivity: 5 values are off by a mean 36%, 42% and 32%, or with signs −33%, −41% and −12%.", "1/ε of rutile, titanates and BaZrO₃ under 50 K, in r²SCAN+rVV10, PBEsol and the LDA: 6 values are off by a mean 32%, 49% and 31%, or with signs −27%, −49% and −2.7% (mark 20%). That misses.", "1/ε between undoped oxides or their axes, in r²SCAN+rVV10, PBEsol and the LDA: 20 changes are off by 23%, 24% and 26% of their mean size (mark 50%); the sign is right in 20, 20 and 20 of 20 (mark 80%). That passes. Scored again afterwards, with each polar cell's own permittivity: 20 changes are off by 24%, 26% and 26% of their mean size; the sign is right in 20, 19 and 20 of 20.", "Whether a crystal, alloy or strained film is ferroelectric when cold, in r²SCAN+rVV10, PBEsol and the LDA: it's right in 17, 15 and 17 of 19 (mark 80%). That passes.", "Anatase's soft mode under strain, with no measurement on strained rutile, in r²SCAN+rVV10, PBEsol and the LDA: 3 changes are off by 113%, 121% and 62% of their mean size (mark 50%); the sign is right in 3, 3 and 3 of 3 (mark 100%). That misses.", "SrTiO₃'s permittivity between ±1 MV/cm at room temperature, from a fit that is probably extrapolated, and which of two directions in rutile a field lowers more, in r²SCAN+rVV10, PBEsol and the LDA: 1 value is off by 39%, 54% and 17%, or with signs 39%, 54% and 17% (mark 30%); the sign is right in 1, 1 and 1 of 1 (mark 100%). That misses.", "Undoped oxides' soft modes at room temperature, in r²SCAN+rVV10, PBEsol and the LDA: 11 values are off by a mean 17%, 27% and 15%, or with signs −14%, −27% and −9% (mark 15%). That misses.", "Lattice constants from rutile to RuO₂, IrO₂ and SnO₂, in r²SCAN+rVV10, PBEsol and the LDA: 6 changes are off by 10%, 17% and 16% of their mean size (mark 20%); the sign is right in 6, 6 and 6 of 6 (mark 100%). That passes.", "Undoped oxides' lattice constants at room temperature, in r²SCAN+rVV10, PBEsol and the LDA: 12 values are off by a mean 0.2%, 0.3% and 1.2%, or with signs −0.2%, −0.3% and −1.2% (mark 0.5%). That passes.", "Undoped oxides' optical permittivity, which for the first method is PBEsol's on its structure, in r²SCAN+rVV10, PBEsol and the LDA: 7 values are off by a mean 15%, 16% and 15%, or with signs 15%, 16% and 15% (mark 10%). That misses.", "Undoped oxides' gaps, mostly optical ones, in HSE06, the dielectric-dependent hybrid, r²SCAN+rVV10, PBEsol and the LDA: 18 values are off by a mean 8%, 6%, 29%, 42% and 40%, or with signs −2.6%, 3.0%, −29%, −42% and −40% (mark 10%); 11 changes are off by 38%, 20%, 38%, 48% and 43% of their mean size (mark 50%); the sign is right in 10, 11, 10, 9 and 10 of 11 (mark 80%). That passes.", "A ferroelectric cell's permittivity is that of one frozen domain. So a dopant or strain that makes it more polar can lower it here, and yet raise it at room temperature, by bringing the Curie point nearer. No such permittivity has a check against measurements.", "A finer k-mesh moved a soft mode's force constant by up to 0.1 eV/Å² in rutile, anatase and SrTiO₃, which is about 3% of a permittivity of 100, and 30% of one of 1,000. Equivalent axes can differ by as much. Four cases were repeated whole on finer meshes, which moved their gaps by under 1%.", "In the first 63 repeats in Quantum ESPRESSO, with other potentials, PBEsol's 1/ε differed by a median 3%. Soft crystals differed more: KTaO₃'s permittivity was about 330 here and 2,500 there, and BaO's 109 and 75.", "The learned potential slightly favours polar forms. Of the first 135 cells that were searched again from another seed, two ended lower, by 1 and 4 meV per formula unit. "], "doubts": ["Some of these results are doubtful; see the notes after them."], "static_permittivity_normal_to_the_film": {"r²SCAN+rVV10": 16.1, "PBEsol": 17.2, "LDA": 17.2}, "static_permittivity_along_a_b_c": {"r²SCAN+rVV10": [42.5, 42.5, 16.1], "PBEsol": [43.7, 43.7, 17.2], "LDA": [39.4, 39.4, 17.2]}, "mean_static_permittivity": {"r²SCAN+rVV10": 33.7, "PBEsol": 34.9, "LDA": 32.0}, "optical_permittivity_along_a_b_c": {"PBEsol on the r²SCAN+rVV10 structure": [5.95, 5.95, 4.94], "PBEsol": [5.92, 5.92, 4.95], "LDA": [6.06, 6.06, 5.07]}, "normal to the film": {"static_permittivity's_numerical_range": {"r²SCAN+rVV10": [16.0, 16.3], "PBEsol": [17.0, 17.4], "LDA": [17.1, 17.4]}, "permittivity_between_fields_of_±1_MV_per_cm": {"r²SCAN+rVV10": 16.2, "PBEsol": 17.3, "LDA": 17.2}, "polarisation_gained_in_each_field_uC_per_cm2": {"r²SCAN+rVV10": [1.34, 1.34], "PBEsol": [1.44, 1.44], "LDA": [1.43, 1.43]}, "energy_stored_in_each_field_J_per_cm3": {"r²SCAN+rVV10": [0.67, 0.67], "PBEsol": [0.72, 0.72], "LDA": [0.72, 0.72]}}, "soft_mode_along_a_b_c_per_cm": {"r²SCAN+rVV10": [228, 228, 167], "PBEsol": [220, 220, 157], "LDA": [186, 186, 170]}, "its_share_of_the_ions'_permittivity": {"r²SCAN+rVV10": [0.78, 0.78, 0.65], "PBEsol": [0.76, 0.76, 0.68], "LDA": [0.1, 0.1, 0.61]}, "the_cell's_lowest_and_highest_optical_vibration_per_cm": {"PBEsol": [93, 825]}, "gap_eV": {"r²SCAN+rVV10": 2.33, "PBEsol": 1.93, "LDA": 1.91, "HSE06": 3.5, "dielectric-dependent hybrid": 3.57, "G₀W₀": 4.0}, "dielectric-dependent_hybrid's_share_of_exact_exchange": 0.178, "space_group": {"r²SCAN+rVV10": "P4mm, with a polar distortion", "PBEsol": "P4mm, with a polar distortion", "LDA": "P4mm, with a polar distortion"}, "a_b_c_A": {"r²SCAN+rVV10": [3.806, 3.806, 4.429], "PBEsol": [3.796, 3.796, 4.432], "LDA": [3.759, 3.759, 4.332]}, "angles_deg": {"r²SCAN+rVV10": [90.0, 90.0, 90.0], "PBEsol": [90.0, 90.0, 90.0], "LDA": [90.0, 90.0, 90.0]}, "volume_per_formula_unit_A3": {"r²SCAN+rVV10": 64.15, "PBEsol": 63.85, "LDA": 61.21}, "mean_polar_shift_of_Ti_along_a_b_c_A": {"r²SCAN+rVV10": [0.0, 0.0, -0.34], "PBEsol": [0.0, 0.0, -0.352], "LDA": [0.0, 0.0, -0.318]}, "polarisation_of_the_ions'_shifts_by_formal_charges_uC_per_cm2": {"r²SCAN+rVV10": 47.4, "PBEsol": 50.3, "LDA": 46.4}, "mean_angle_at_the_anions_that_join_octahedra_deg": {"r²SCAN+rVV10": 168.0, "PBEsol": 167.4, "LDA": 168.3}, "as_a_film": {"normal_along_a_b_c": [0.0, 0.0, 1.0], "electrode's_a_A": {"r²SCAN+rVV10": [3.806], "PBEsol": [3.796], "LDA": [3.759]}, "strain_of_a_that_sets_the_plane_percent": {"r²SCAN+rVV10": [-4.99], "PBEsol": [-4.88], "LDA": [-4.79]}, "mean_stress_in_the_plane_GPa": {"r²SCAN+rVV10": -11.1, "PBEsol": -9.9, "LDA": -13.1}, "energy_over_the_stress-free_cell_meV_per_formula_unit": {"r²SCAN+rVV10": 208.9, "PBEsol": 194.2, "LDA": 250.5}}, "what_explains_them_in_r²SCAN+rVV10": {"by_element": {"Ba": {"mean_bond_A": 2.788, "shortest_bond_A": 2.713, "coordination": 10.6, "largest_shift_A": 0.27, "mean_PBEsol_born_charge_along_a_b_c_e": [2.75, 2.75, 3.0]}, "Ti": {"mean_bond_A": 1.891, "shortest_bond_A": 1.795, "coordination": 4.9, "largest_shift_A": 0.34, "mean_PBEsol_born_charge_along_a_b_c_e": [6.72, 6.72, 4.14]}, "O": {"largest_shift_A": 0.08, "mean_PBEsol_born_charge_along_a_b_c_e": [-3.16, -3.16, -2.38]}}, "framework's_bonds": {"ideal": 24, "lost": 4, "new": 0}, "valence_edge": {"over_the_mean_potential_at_the_oxygen_cores_eV": 122.61, "elements'_shares": {"O": 1.0}}, "conduction_edge": {"over_the_mean_potential_at_the_oxygen_cores_eV": 124.94, "elements'_shares": {"Ti": 0.97}}}, "changes": {"from": "perovskite BaTiO₃, as a (001) film at 0% biaxial strain", "1000 over the static permittivity normal to the film": {"r²SCAN+rVV10": 41.3, "PBEsol": 40.0, "LDA": 47.0, "methods_agree_on_the_sign": "yes"}, "1000 over the mean static permittivity": {"r²SCAN+rVV10": 9.4, "PBEsol": 11.0, "LDA": 20.2, "methods_agree_on_the_sign": "yes"}, "the permittivity between fields of ±1 MV/cm normal to the film": {"r²SCAN+rVV10": -36.1, "PBEsol": -47.6, "LDA": -242.8, "methods_agree_on_the_sign": "yes"}, "the gap, in eV": {"r²SCAN+rVV10": -0.42, "PBEsol": -0.38, "LDA": -0.22, "HSE06": -0.36, "dielectric-dependent hybrid": -0.3, "methods_agree_on_the_sign": "yes"}}, "r²SCAN+rVV10_structure": {"cell_A": [[3.806, 3.806, 0.0], [3.806, -3.806, 0.0], [0.0, 0.0, -8.858]], "fractional_positions": {"Ba": "0.0000 0.0000 0.5166; 0.0000 0.0000 0.0166; 0.5000 0.5000 0.5166; 0.5000 0.5000 0.0166", "Ti": "0.0000 0.5000 0.7746; 0.0000 0.5000 0.2746; 0.5000 0.0000 0.7746; 0.5000 0.0000 0.2746", "O": "0.0000 0.5000 0.4773; 0.0000 0.5000 0.9773; 0.2500 0.2500 0.7407; 0.5000 0.0000 0.4773; 0.2500 0.2500 0.2407; 0.5000 0.0000 0.9773; 0.2500 0.7500 0.7407; 0.2500 0.7500 0.2407; 0.7500 0.2500 0.7407; 0.7500 0.7500 0.7407; 0.7500 0.2500 0.2407; 0.7500 0.7500 0.2407"}}, "notes_on_the_results": {"doubts": ["In r²SCAN+rVV10, PBEsol and the LDA the cell is polar, so its permittivity may be a frozen ferroelectric's, and far from that at room temperature."]}, "run_times": ["a search with the learned potential PET-MAD, 3 runs (20 atoms): 52 to 127 s each on 16 vCPUs (AMD EPYC).", "PBEsol relaxation in VASP, 7 runs (20 atoms): 166 to 2,521 s each on 16 vCPUs (AMD EPYC, Intel Xeon).", "PBEsol forces on displaced atoms in VASP, 3 runs (20 atoms): 631 to 845 s each on 16 vCPUs (AMD EPYC, Intel Xeon).", "r²SCAN+rVV10 relaxation in VASP, 5 runs (20 atoms): 628 to 6,905 s each on 16 vCPUs (AMD EPYC, Intel Xeon).", "PBEsol permittivity and Born charges by perturbation theory in VASP, 3 runs (20 atoms): 706 to 1,120 s each on 16 vCPUs (AMD EPYC, Intel Xeon).", "r²SCAN+rVV10 forces on displaced atoms in VASP, 4 runs (20 atoms): 590 to 859 s each on 16 vCPUs (AMD EPYC, Intel Xeon).", "r²SCAN+rVV10 relaxation under constant forces in VASP, 2 runs (20 atoms): 516 to 656 s each on 16 vCPUs (AMD EPYC, Intel Xeon).", "r²SCAN+rVV10 levels on a fine mesh in VASP (20 atoms): 438 s on 16 vCPUs (AMD EPYC).", "PBEsol relaxation under constant forces in VASP, 2 runs (20 atoms): 166 to 180 s each on 16 vCPUs (AMD EPYC).", "PBEsol levels on a fine mesh in VASP, 3 runs (20 atoms): 198 to 291 s each on 16 vCPUs (AMD EPYC).", "LDA relaxation in VASP, 3 runs (20 atoms): 174 to 3,350 s each on 16 vCPUs (AMD EPYC, Intel Xeon).", "LDA forces on displaced atoms in VASP, 3 runs (20 atoms): 188 to 547 s each on 16 vCPUs (AMD EPYC).", "LDA permittivity and Born charges by perturbation theory in VASP (20 atoms): 886 s on 16 vCPUs (AMD EPYC).", "LDA relaxation under constant forces in VASP, 2 runs (20 atoms): 105 to 125 s each on 16 vCPUs (AMD EPYC).", "LDA levels on a fine mesh in VASP (20 atoms): 188 s on 16 vCPUs (AMD EPYC).", "HSE06 single point in VASP, 2 runs (20 atoms): 410 to 505 s each on 32 vCPUs (AMD EPYC).", "dielectric-dependent hybrid single point in VASP (20 atoms): 351 s on 32 vCPUs (AMD EPYC).", "PBEsol levels corrected by G₀W₀ in VASP (5 atoms): 1,360 s on 32 vCPUs (Intel Xeon)."]}